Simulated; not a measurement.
{"material": "amorphous La₀.₅Ta₀.₅O₁.₂₂N₀.₅₂ on 3C-SiC", "family": "amorphous insulators on silicon, germanium and other cubic channels", "design": {"channel": "3C-SiC", "host": "Ta", "guest": "La", "share": 0.5, "nitrogen": 0.3}, "what": "one periodic stack of amorphous La₀.₅Ta₀.₅O₁.₂₂N₀.₅₂ and 3C-SiC(001), with two interfaces", "formula": "La14Ta14C60N20O46Si70", "method": "A stack is periodic, with two abrupt interfaces on 3C-SiC(001), and has no native oxide, interlayer, hydrogen or fixed charge. Both of the channel's faces end in Si. The insulator has just enough extra anions to take the electrons of the faces' cut bonds. The insulator was melted and quenched between the faces by the learned potential PET-MAD, with every mass set to 25 u, under restraints that keep the channel whole, its back bonds free of anions, the anions apart and the film unpolarised. Then r²SCAN relaxed it for up to about eight steps at one k-point, with the channel's inner planes held, and lined up the two sides by the potentials at their atoms. The insulator's edges are medians over 6 cells of the glass alone, which PET-MAD quenched and r²SCAN relaxed. They are from PBE0 with 1/ε∞ of exact exchange, in one snapshot of PET-MAD's zero-point and 300 K vibrations. The channel's edges are HSE06's at r²SCAN's lattice, with the valence edge raised as spin–orbit coupling raises r²SCAN's. The code is our DFT code, but for the channel's lattice and spin–orbit shift and the glass's ε∞, which are VASP's.", "check_against_measurements": {"summary": "This method failed its check, against internal photoemission from one group on 12 channels and photoemission from seven groups on silicon. Between channels, a change in the insulator's conduction edge over the channel's valence edge was 0.68 eV off (root mean square), where 0.5 was allowed and predicting no change gives 0.70. A change of insulator was 0.69 eV off for electrons, against 0.64, and 0.87 for holes, against 0.92. Without silica, both were about twice as far off as predicting no change. Against internal photoemission, the conduction edges of insulators other than silica lay 0.5 eV too low on silicon, on average, and 0.5 eV too high on germanium. Barriers for holes were 0.7 eV too high on average, and Al₂O₃'s and HfO₂'s on silicon 0.9 to 2.3 eV too high. Nine of the alloy channels weren't compared, SiGe among them. The channel's gap, which the barrier for electrons subtracts, is unchecked, as are the density, the permittivity and the bonds.", "properties": {}}, "caveats": ["The potential feels no long-range field, and it sets where the ions near the interface end up, and so the interface's dipole. Melting eight pairs again in r²SCAN moved their mean barriers by up to 0.7 eV, and the standard errors leave that out.", "A stack has a gap if r²SCAN gives it over 0.3 eV at its one k-point. The others are averaged in, and the mean is unsound if they are the majority.", "By our own rule, a cell is partly crystallised if its cations' strongest Bragg peak is over half a perfect crystal's. Glassy ones have 0.15 to 0.4 of it, and some lie between.", "The hybrid's gaps of these glasses can miss those of real films by about 2 eV either way. Silica's is 9.9 eV against a measured 8.9 (Afanas'ev and Stesmans, 2000)."], "this_stack": {"electron_barrier_ev": 0.789, "hole_barrier_ev": 1.23, "r2scan_gap_at_one_k_point_ev": 1.597}, "mean_of_all_stacks": {"electron_barrier_ev": 1.089, "hole_barrier_ev": 0.935, "percent_with_a_gap": 100.0}, "partly_crystallised": false, "strongest_bragg_peak_of_the_cations": 0.297, "mean_atom_of_the_channel_faces": {"bonds_to_insulator_anions": 2.0, "bonds_to_insulator_cations": 0.0, "bonds_along_the_face": 0.0, "share_with_under_four_bonds": 0.0}, "largest_force_left_ev_angstrom": 0.114, "quench_ps": 13.8, "structure_from_learned_potential": {"lattice_angstrom": [[8.708, 4.354, 0.0], [-4.354, 8.708, 0.0], [0.0, 0.0, 29.716]], "sites_fractional": [["Si", 0.0107, 0.0026, 0.4347], ["Si", 0.2926, 0.0982, 0.4404], ["Si", 0.1927, 0.3983, 0.4374], ["Si", 0.4868, 0.4958, 0.4371], ["Si", 0.4289, 0.8086, 0.4463], ["Si", 0.7159, 0.9054, 0.4349], ["Si", 0.5949, 0.1981, 0.4381], ["Si", 0.8978, 0.3005, 0.4362], ["Si", 0.7778, 0.5922, 0.4343], ["Si", 0.0591, 0.6968, 0.4452], ["C", 0.2478, 0.2502, 0.4025], ["C", 0.3531, 0.9459, 0.406], ["C", 0.448, 0.6539, 0.4053], ["C", 0.5446, 0.348, 0.4023], ["C", 0.6529, 0.0537, 0.4017], ["C", 0.7472, 0.7488, 0.4004], ["C", 0.8429, 0.4466, 0.4005], ["C", 0.9486, 0.1521, 0.4007], ["C", 0.0471, 0.8438, 0.403], ["C", 0.1422, 0.5556, 0.4064], ["Si", 0.1001, 0.2003, 0.3655], ["Si", 0.2024, 0.8956, 0.368], ["Si", 0.2956, 0.6043, 0.3682], ["Si", 0.3962, 0.2985, 0.3656], ["Si", 0.4987, 0.9993, 0.3667], ["Si", 0.5956, 0.7004, 0.3655], ["Si", 0.6948, 0.3972, 0.3648], ["Si", 0.8004, 0.1018, 0.3649], ["Si", 0.9001, 0.7984, 0.365], ["Si", 0.9974, 0.5008, 0.3661], ["C", 0.15, 0.05, 0.3297], ["C", 0.45, 0.15, 0.3297], ["C", 0.35, 0.45, 0.3297], ["C", 0.65, 0.55, 0.3297], ["C", 0.55, 0.85, 0.3297], ["C", 0.85, 0.95, 0.3297], ["C", 0.75, 0.25, 0.3297], ["C", 0.05, 0.35, 0.3297], ["C", 0.95, 0.65, 0.3297], ["C", 0.25, 0.75, 0.3297], ["Si", 0.0, 0.0, 0.293], ["Si", 0.3, 0.1, 0.293], ["Si", 0.2, 0.4, 0.293], ["Si", 0.5, 0.5, 0.293], ["Si", 0.4, 0.8, 0.293], ["Si", 0.7, 0.9, 0.293], ["Si", 0.6, 0.2, 0.293], ["Si", 0.9, 0.3, 0.293], ["Si", 0.8, 0.6, 0.293], ["Si", 0.1, 0.7, 0.293], ["C", 0.25, 0.25, 0.2564], ["C", 0.35, 0.95, 0.2564], ["C", 0.45, 0.65, 0.2564], ["C", 0.55, 0.35, 0.2564], ["C", 0.65, 0.05, 0.2564], ["C", 0.75, 0.75, 0.2564], ["C", 0.85, 0.45, 0.2564], ["C", 0.95, 0.15, 0.2564], ["C", 0.05, 0.85, 0.2564], ["C", 0.15, 0.55, 0.2564], ["Si", 0.1, 0.2, 0.2198], ["Si", 0.2, 0.9, 0.2198], ["Si", 0.3, 0.6, 0.2198], ["Si", 0.4, 0.3, 0.2198], ["Si", 0.5, 1.0, 0.2198], ["Si", 0.6, 0.7, 0.2198], ["Si", 0.7, 0.4, 0.2198], ["Si", 0.8, 0.1, 0.2198], ["Si", 0.9, 0.8, 0.2198], ["Si", 1.0, 0.5, 0.2198], ["C", 0.15, 0.05, 0.1832], ["C", 0.45, 0.15, 0.1832], ["C", 0.35, 0.45, 0.1832], ["C", 0.65, 0.55, 0.1832], ["C", 0.55, 0.85, 0.1832], ["C", 0.85, 0.95, 0.1832], ["C", 0.75, 0.25, 0.1832], ["C", 0.05, 0.35, 0.1832], ["C", 0.95, 0.65, 0.1832], ["C", 0.25, 0.75, 0.1832], ["Si", 0.0, 0.0, 0.1465], ["Si", 0.3, 0.1, 0.1465], ["Si", 0.2, 0.4, 0.1465], ["Si", 0.5, 0.5, 0.1465], ["Si", 0.4, 0.8, 0.1465], ["Si", 0.7, 0.9, 0.1465], ["Si", 0.6, 0.2, 0.1465], ["Si", 0.9, 0.3, 0.1465], ["Si", 0.8, 0.6, 0.1465], ["Si", 0.1, 0.7, 0.1465], ["C", 0.25, 0.25, 0.1099], ["C", 0.35, 0.95, 0.1099], ["C", 0.45, 0.65, 0.1099], ["C", 0.55, 0.35, 0.1099], ["C", 0.65, 0.05, 0.1099], ["C", 0.75, 0.75, 0.1099], ["C", 0.85, 0.45, 0.1099], ["C", 0.95, 0.15, 0.1099], ["C", 0.05, 0.85, 0.1099], ["C", 0.15, 0.55, 0.1099], ["Si", 0.1004, 0.1975, 0.0729], ["Si", 0.2, 0.901, 0.0727], ["Si", 0.2981, 0.6049, 0.0739], ["Si", 0.4012, 0.303, 0.0722], ["Si", 0.5043, 0.0035, 0.0707], ["Si", 0.6013, 0.7006, 0.0737], ["Si", 0.6987, 0.3998, 0.073], ["Si", 0.7977, 0.096, 0.0707], ["Si", 0.9014, 0.797, 0.0726], ["Si", 0.0013, 0.4975, 0.0738], ["C", 0.1512, 0.0512, 0.0344], ["C", 0.4546, 0.1592, 0.0309], ["C", 0.3483, 0.4573, 0.0372], ["C", 0.6496, 0.551, 0.0372], ["C", 0.556, 0.8497, 0.0356], ["C", 0.8518, 0.942, 0.0329], ["C", 0.7476, 0.2502, 0.0338], ["C", 0.0497, 0.3469, 0.0362], ["C", 0.9543, 0.6439, 0.0365], ["C", 0.25, 0.7523, 0.0364], ["Si", 0.0071, 0.9868, 0.9971], ["Si", 0.3018, 0.1005, 0.9971], ["Si", 0.2013, 0.4034, 0.0031], ["Si", 0.4889, 0.5314, 0.0003], ["Si", 0.4033, 0.8103, 0.0002], ["Si", 0.7089, 0.8634, 0.9956], ["Si", 0.597, 0.24, 0.9921], ["Si", 0.9004, 0.2955, 0.9989], ["Si", 0.8088, 0.5789, 0.0012], ["Si", 0.099, 0.7029, 0.9994], ["Ta", 0.856, 0.2119, 0.6466], ["N", 0.8348, 0.1436, 0.7071], ["N", 0.9422, 0.0561, 0.6166], ["O", 0.993, 0.1826, 0.8555], ["O", 0.3411, 0.4459, 0.465], ["Ta", 0.185, 0.0832, 0.6138], ["Ta", 0.559, 0.1494, 0.5892], ["O", 0.2438, 0.2614, 0.9711], ["O", 0.5842, 0.8609, 0.4645], ["N", 0.4394, 0.6681, 0.9667], ["La", 0.2347, 0.2992, 0.7127], ["N", 0.9486, 0.7006, 0.617], ["O", 0.9225, 0.4634, 0.8595], ["O", 0.6758, 0.9463, 0.951], ["Ta", 0.6187, 0.1639, 0.7099], ["O", 0.8016, 0.2669, 0.569], ["O", 0.7065, 0.2652, 0.8529], ["La", 0.7036, 0.5264, 0.6282], ["O", 0.8594, 0.9559, 0.4613], ["O", 0.7278, 0.8021, 0.7738], ["N", 0.4345, 0.7459, 0.8433], ["Ta", 0.1407, 0.074, 0.829], ["O", 0.9179, 0.394, 0.6516], ["Ta", 0.6257, 0.7914, 0.8296], ["O", 0.1516, 0.5437, 0.971], ["O", 0.7296, 0.5399, 0.5503], ["O", 0.4829, 0.703, 0.7202], ["O", 0.4425, 0.5856, 0.6058], ["Ta", 0.3852, 0.6253, 0.6653], ["N", 0.1469, 0.0537, 0.6831], ["Ta", 0.38, 0.5511, 0.8314], ["O", 0.3673, 0.7752, 0.4948], ["La", 0.3407, 0.9274, 0.7258], ["N", 0.1705, 0.9031, 0.5775], ["O", 0.7588, 0.7187, 0.8666], ["O", 0.7589, 0.7136, 0.9723], ["O", 0.2919, 0.0814, 0.7863], ["O", 0.9513, 0.1444, 0.9696], ["La", 0.4209, 0.827, 0.5691], ["O", 0.6044, 0.5757, 0.8019], ["O", 0.2214, 0.538, 0.6794], ["O", 0.5057, 0.464, 0.6826], ["N", 0.387, 0.0718, 0.5997], ["La", 0.7863, 0.0641, 0.9004], ["N", 0.5249, 0.3082, 0.5479], ["Ta", 0.5525, 0.4847, 0.7479], ["O", 0.2556, 0.1715, 0.8686], ["O", 0.0437, 0.3509, 0.4638], ["N", 0.142, 0.0566, 0.4673], ["N", 0.7487, 0.2583, 0.4695], ["Ta", 0.0657, 0.7496, 0.5601], ["La", 0.282, 0.8067, 0.9099], ["La", 0.977, 0.6668, 0.826], ["O", 0.6508, 0.2063, 0.9411], ["O", 0.537, 0.3936, 0.9721], ["O", 0.0269, 0.116, 0.7725], ["N", 0.6329, 0.3026, 0.7565], ["O", 0.5916, 0.9695, 0.7193], ["La", 0.8674, 0.3119, 0.7967], ["N", 0.8674, 0.8613, 0.6894], ["O", 0.2342, 0.2767, 0.6374], ["O", 0.6461, 0.998, 0.566], ["O", 0.6373, 0.5351, 0.4641], ["La", 0.9993, 0.6295, 0.6977], ["O", 0.4219, 0.1629, 0.7061], ["La", 0.1115, 0.369, 0.8983], ["La", 0.9438, 0.083, 0.5337], ["N", 0.0584, 0.8427, 0.9649], ["Ta", 0.8365, 0.8585, 0.6187], ["N", 0.6592, 0.7778, 0.6385], ["O", 0.1174, 0.8951, 0.849], ["O", 0.1927, 0.5695, 0.8545], ["N", 0.8551, 0.4374, 0.9666], ["La", 0.6857, 0.4558, 0.9027], ["La", 0.4827, 0.206, 0.8331], ["N", 0.6504, 0.2212, 0.6458], ["O", 0.8872, 0.8593, 0.5526], ["Ta", 0.6865, 0.7889, 0.7064], ["O", 0.0903, 0.8389, 0.7441], ["O", 0.1345, 0.1956, 0.5632], ["N", 0.449, 0.4197, 0.8696], ["O", 0.9844, 0.511, 0.7657], ["O", 0.91, 0.6325, 0.4638], ["N", 0.3512, 0.9553, 0.9672], ["N", 0.3734, 0.4487, 0.7713], ["Ta", 0.6983, 0.3688, 0.5272], ["Ta", 0.9972, 0.9971, 0.719], ["O", 0.102, 0.7486, 0.4946], ["O", 0.6207, 0.9821, 0.8421], ["O", 0.7377, 0.5953, 0.7088], ["O", 0.448, 0.1486, 0.4634], ["O", 0.3322, 0.8059, 0.6535], ["La", 0.2799, 0.3929, 0.5709], ["O", 0.1834, 0.598, 0.5672]]}, "structure_after_r2scan": {"lattice_angstrom": [[8.708, 4.354, 0.0], [-4.354, 8.708, 0.0], [0.0, 0.0, 29.716]], "sites_fractional": [["Si", 0.0109, 0.0015, 0.4354], ["Si", 0.2947, 0.0972, 0.4411], ["Si", 0.1942, 0.3978, 0.4379], ["Si", 0.4889, 0.4958, 0.4377], ["Si", 0.431, 0.8071, 0.4465], ["Si", 0.7167, 0.9056, 0.4361], ["Si", 0.597, 0.1973, 0.4392], ["Si", 0.8994, 0.3004, 0.4367], ["Si", 0.7795, 0.5928, 0.4352], ["Si", 0.0617, 0.6942, 0.4458], ["C", 0.249, 0.2495, 0.4032], ["C", 0.3544, 0.9454, 0.4066], ["C", 0.4495, 0.6531, 0.4055], ["C", 0.546, 0.3475, 0.4031], ["C", 0.6542, 0.0531, 0.4024], ["C", 0.7478, 0.7494, 0.4013], ["C", 0.8438, 0.447, 0.4012], ["C", 0.95, 0.1514, 0.4013], ["C", 0.0483, 0.8428, 0.4039], ["C", 0.1434, 0.5547, 0.4068], ["Si", 0.1007, 0.2004, 0.3657], ["Si", 0.203, 0.8954, 0.3683], ["Si", 0.2968, 0.6039, 0.3683], ["Si", 0.3974, 0.2984, 0.366], ["Si", 0.4999, 0.9994, 0.3672], ["Si", 0.5969, 0.7006, 0.3658], ["Si", 0.6959, 0.3974, 0.3653], ["Si", 0.801, 0.1018, 0.3652], ["Si", 0.9005, 0.7981, 0.3655], ["Si", 0.9977, 0.5008, 0.3664], ["C", 0.15, 0.05, 0.3297], ["C", 0.45, 0.15, 0.3297], ["C", 0.35, 0.45, 0.3297], ["C", 0.65, 0.55, 0.3297], ["C", 0.55, 0.85, 0.3297], ["C", 0.85, 0.95, 0.3297], ["C", 0.75, 0.25, 0.3297], ["C", 0.05, 0.35, 0.3297], ["C", 0.95, 0.65, 0.3297], ["C", 0.25, 0.75, 0.3297], ["Si", 0.0, 0.0, 0.293], ["Si", 0.3, 0.1, 0.293], ["Si", 0.2, 0.4, 0.293], ["Si", 0.5, 0.5, 0.293], ["Si", 0.4, 0.8, 0.293], ["Si", 0.7, 0.9, 0.293], ["Si", 0.6, 0.2, 0.293], ["Si", 0.9, 0.3, 0.293], ["Si", 0.8, 0.6, 0.293], ["Si", 0.1, 0.7, 0.293], ["C", 0.25, 0.25, 0.2564], ["C", 0.35, 0.95, 0.2564], ["C", 0.45, 0.65, 0.2564], ["C", 0.55, 0.35, 0.2564], ["C", 0.65, 0.05, 0.2564], ["C", 0.75, 0.75, 0.2564], ["C", 0.85, 0.45, 0.2564], ["C", 0.95, 0.15, 0.2564], ["C", 0.05, 0.85, 0.2564], ["C", 0.15, 0.55, 0.2564], ["Si", 0.1, 0.2, 0.2198], ["Si", 0.2, 0.9, 0.2198], ["Si", 0.3, 0.6, 0.2198], ["Si", 0.4, 0.3, 0.2198], ["Si", 0.5, 1.0, 0.2198], ["Si", 0.6, 0.7, 0.2198], ["Si", 0.7, 0.4, 0.2198], ["Si", 0.8, 0.1, 0.2198], ["Si", 0.9, 0.8, 0.2198], ["Si", 1.0, 0.5, 0.2198], ["C", 0.15, 0.05, 0.1832], ["C", 0.45, 0.15, 0.1832], ["C", 0.35, 0.45, 0.1832], ["C", 0.65, 0.55, 0.1832], ["C", 0.55, 0.85, 0.1832], ["C", 0.85, 0.95, 0.1832], ["C", 0.75, 0.25, 0.1832], ["C", 0.05, 0.35, 0.1832], ["C", 0.95, 0.65, 0.1832], ["C", 0.25, 0.75, 0.1832], ["Si", 0.0, 0.0, 0.1465], ["Si", 0.3, 0.1, 0.1465], ["Si", 0.2, 0.4, 0.1465], ["Si", 0.5, 0.5, 0.1465], ["Si", 0.4, 0.8, 0.1465], ["Si", 0.7, 0.9, 0.1465], ["Si", 0.6, 0.2, 0.1465], ["Si", 0.9, 0.3, 0.1465], ["Si", 0.8, 0.6, 0.1465], ["Si", 0.1, 0.7, 0.1465], ["C", 0.25, 0.25, 0.1099], ["C", 0.35, 0.95, 0.1099], ["C", 0.45, 0.65, 0.1099], ["C", 0.55, 0.35, 0.1099], ["C", 0.65, 0.05, 0.1099], ["C", 0.75, 0.75, 0.1099], ["C", 0.85, 0.45, 0.1099], ["C", 0.95, 0.15, 0.1099], ["C", 0.05, 0.85, 0.1099], ["C", 0.15, 0.55, 0.1099], ["Si", 0.1005, 0.1981, 0.0731], ["Si", 0.1999, 0.9011, 0.0729], ["Si", 0.298, 0.6043, 0.074], ["Si", 0.4015, 0.3028, 0.0722], ["Si", 0.5044, 0.0039, 0.0709], ["Si", 0.6013, 0.701, 0.0739], ["Si", 0.6985, 0.3996, 0.0732], ["Si", 0.798, 0.0965, 0.0712], ["Si", 0.9013, 0.7975, 0.0729], ["Si", 0.0013, 0.498, 0.0739], ["C", 0.152, 0.0523, 0.0355], ["C", 0.456, 0.1593, 0.0314], ["C", 0.3479, 0.4566, 0.0379], ["C", 0.6487, 0.551, 0.0382], ["C", 0.5566, 0.8506, 0.0366], ["C", 0.8516, 0.9436, 0.0343], ["C", 0.748, 0.2496, 0.035], ["C", 0.05, 0.3473, 0.037], ["C", 0.9542, 0.6448, 0.0375], ["C", 0.2493, 0.7517, 0.0373], ["Si", 0.0071, 0.9876, 0.9988], ["Si", 0.3028, 0.0995, 0.9984], ["Si", 0.1999, 0.4043, 0.004], ["Si", 0.4894, 0.529, 0.0015], ["Si", 0.4029, 0.8093, 0.0022], ["Si", 0.7096, 0.8672, 0.9971], ["Si", 0.6003, 0.2392, 0.993], ["Si", 0.9002, 0.2968, 0.0002], ["Si", 0.8074, 0.5818, 0.0029], ["Si", 0.0984, 0.7031, 0.0], ["Ta", 0.8758, 0.2185, 0.6458], ["N", 0.8611, 0.1522, 0.7076], ["N", 0.9609, 0.0562, 0.6212], ["O", 0.0214, 0.178, 0.8555], ["O", 0.3427, 0.4455, 0.4666], ["Ta", 0.2134, 0.0874, 0.613], ["Ta", 0.5774, 0.1436, 0.5933], ["O", 0.2438, 0.2623, 0.9721], ["O", 0.5851, 0.862, 0.4662], ["N", 0.4386, 0.6666, 0.9692], ["La", 0.2686, 0.309, 0.7086], ["N", 0.9518, 0.6987, 0.6157], ["O", 0.9515, 0.4569, 0.8606], ["O", 0.6807, 0.9517, 0.9525], ["Ta", 0.6481, 0.1626, 0.7118], ["O", 0.8223, 0.2735, 0.5709], ["O", 0.7271, 0.2612, 0.8542], ["La", 0.7259, 0.5305, 0.6278], ["O", 0.8607, 0.9563, 0.4628], ["O", 0.7587, 0.7926, 0.7758], ["N", 0.4656, 0.7353, 0.8503], ["Ta", 0.1613, 0.0611, 0.828], ["O", 0.9455, 0.3974, 0.6534], ["Ta", 0.652, 0.7862, 0.8312], ["O", 0.1514, 0.5437, 0.9724], ["O", 0.7369, 0.5388, 0.5503], ["O", 0.5027, 0.7046, 0.7219], ["O", 0.4688, 0.5825, 0.6073], ["Ta", 0.4096, 0.6269, 0.6665], ["N", 0.1765, 0.0721, 0.6812], ["Ta", 0.4052, 0.5469, 0.8327], ["O", 0.3705, 0.7682, 0.4947], ["La", 0.3632, 0.9331, 0.7222], ["N", 0.1799, 0.9113, 0.5772], ["O", 0.7864, 0.7217, 0.869], ["O", 0.7575, 0.7169, 0.9747], ["O", 0.3155, 0.0663, 0.7871], ["O", 0.9511, 0.1444, 0.9719], ["La", 0.4216, 0.8129, 0.5689], ["O", 0.6261, 0.5738, 0.804], ["O", 0.2453, 0.5438, 0.6825], ["O", 0.5236, 0.4617, 0.6857], ["N", 0.4105, 0.0522, 0.6028], ["La", 0.799, 0.0632, 0.9021], ["N", 0.5425, 0.3003, 0.5516], ["Ta", 0.5766, 0.4808, 0.7496], ["O", 0.2812, 0.1531, 0.8686], ["O", 0.0458, 0.3506, 0.465], ["N", 0.1438, 0.0542, 0.4685], ["N", 0.753, 0.2559, 0.4706], ["Ta", 0.0779, 0.7535, 0.5609], ["La", 0.3004, 0.8019, 0.9101], ["La", 0.9968, 0.6588, 0.8263], ["O", 0.6618, 0.2094, 0.9424], ["O", 0.5373, 0.3912, 0.9735], ["O", 0.0458, 0.1015, 0.7721], ["N", 0.6595, 0.3012, 0.7588], ["O", 0.6211, 0.9708, 0.7246], ["La", 0.8942, 0.3065, 0.7971], ["N", 0.8852, 0.8632, 0.6892], ["O", 0.2848, 0.2842, 0.6331], ["O", 0.6846, 0.9974, 0.5761], ["O", 0.6385, 0.5354, 0.4653], ["La", 0.0187, 0.6289, 0.6966], ["O", 0.4509, 0.1643, 0.7094], ["La", 0.1571, 0.3603, 0.8952], ["La", 0.9665, 0.0857, 0.5341], ["N", 0.0573, 0.8446, 0.9678], ["Ta", 0.8436, 0.8637, 0.6185], ["N", 0.6725, 0.7768, 0.6418], ["O", 0.1321, 0.8851, 0.8495], ["O", 0.2184, 0.5729, 0.8551], ["N", 0.8513, 0.4402, 0.9701], ["La", 0.7014, 0.4473, 0.904], ["La", 0.5029, 0.2008, 0.8299], ["N", 0.6687, 0.2221, 0.6476], ["O", 0.9053, 0.8656, 0.5529], ["Ta", 0.7092, 0.7881, 0.7086], ["O", 0.1198, 0.8461, 0.7371], ["O", 0.1518, 0.2051, 0.5652], ["N", 0.4564, 0.4097, 0.8717], ["O", 0.0073, 0.5078, 0.7653], ["O", 0.9116, 0.6327, 0.4649], ["N", 0.3523, 0.9538, 0.9697], ["N", 0.3992, 0.4394, 0.774], ["Ta", 0.7104, 0.3655, 0.5284], ["Ta", 0.0216, 0.0039, 0.7138], ["O", 0.1101, 0.7364, 0.496], ["O", 0.642, 0.9773, 0.8426], ["O", 0.759, 0.5942, 0.7101], ["O", 0.4496, 0.1487, 0.4649], ["O", 0.3484, 0.8034, 0.6533], ["La", 0.3029, 0.4027, 0.567], ["O", 0.2137, 0.618, 0.5736]]}, "definitions": "The barrier for holes is the channel's valence edge less the insulator's, and that for electrons is the insulator's conduction edge less the channel's. By our own rule, the glass's valence edge passes over one filled level for every 20 anions, which in oxides usually puts it 0.2 to 0.7 eV under the highest, and with nitrogen can put it further. Its conduction edge passes over up to as many empty levels that are spread over fewer than ten atoms.", "run_times": ["r²SCAN and HSE06 on the channel's crystal in our DFT code (8 atoms): 9 s on 16 vCPUs (AMD EPYC).", "melt, quench and vibrations of the glass with PET-MAD, 6 runs (93 atoms): 2,244 to 2,349 s each on 4 vCPUs (AMD EPYC).", "r²SCAN relaxation of the glass in our DFT code, 6 runs (93 atoms): 164 to 508 s each on 16 vCPUs (AMD EPYC, Intel Xeon).", "levels of the glass in our DFT code, once with HSE06 and twice with dielectric-dependent PBE0, 6 runs (93 atoms): 208 to 1,402 s each on 16 vCPUs (AMD EPYC, Intel Xeon).", "melt and quench of the insulator on the channel with PET-MAD, 10 runs (224 atoms): 873 to 1,614 s each on 16 vCPUs (AMD EPYC).", "r²SCAN relaxation of the stack in our DFT code, 10 runs (224 atoms): 116 to 473 s each on 16 vCPUs (AMD EPYC, Intel Xeon)."]}